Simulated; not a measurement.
{"formula": "Ba2Cu(OH)6", "space_group": "P2_1/c", "property": "dielectric response", "method": {"name": "r²SCAN finite displacements for the vibrations and the Born charges, by forces and Berry phases, and HSE06 perturbation theory for the electronic permittivity, at 0 K, in its magnetic order", "program": "dft", "known_error": "In our tests of this method on magnetic insulators in which HSE06 gave a value, most of them with a U, the electronic permittivity was typically 5% from the measured one (12 crystals, whose mean errors reached 10%), and the static one typically 7% (15, many measured at room temperature, whose mean errors reached 21%), but no tested crystal was molecular or hydrogen-bonded."}, "notes": ["Perturbation theory here doesn't take r²SCAN with spin, so the electronic permittivity is HSE06's, on the same structure.", "Harmonic stretches of bonds to H lie several per cent above the real ones.", "Any group that turns in the real crystal, and would add to the static permittivity, is held here in one orientation.", "The indices and the reflectance, at normal incidence, hold well below the gap and above the vibrations, and the polarisability is by Clausius and Mossotti's relation. A single permittivity is a mean over directions, and the single index and the reflectance follow from the mean electronic permittivity. The principal indices are listed lowest first, and the birefringence is their spread.", "Tensors have x along a and y in the plane of a and b, and a Born tensor is that of the atom at its site's listed position, with a row for each direction of the field. An element's sites are numbered in the structure's order.", "The listed frequencies are harmonic, at Γ and transverse, with each degenerate set given once. Stability away from Γ wasn't calculated.", "The remaining notes are on the crystal's structure and ground state.", "r²SCAN can choose the wrong magnetic order, or give one to a crystal that really has none."], "caution": "The crystal's structure or ground state is in some doubt; see the notes after the results.", "values": {"static_permittivity": 10.8, "electronic_permittivity": 2.99, "ionic_permittivity": 7.85, "refractive_index": 1.73, "principal_refractive_indices": [1.715, 1.726, 1.747], "birefringence": 0.032, "reflectance_below_the_gap": 0.071, "electronic_polarisability_Å3_per_formula_unit": 15.5, "static_permittivity_tensor": [[13.1, 0, 1.3], [0, 8.53, 0], [1.3, 0, 10.9]], "electronic_permittivity_tensor": [[2.94, 0, -0.02], [0, 2.98, 0], [-0.02, 0, 3.05]], "born_charges_e": [{"site": "Ba", "mean": 2.66, "tensor": [[2.59, -0.01, 0.01], [-0.11, 2.8, -0.14], [-0.03, -0.15, 2.59]]}, {"site": "Cu", "mean": 1.63, "tensor": [[1.3, -0.36, -0.12], [-0.43, 1.63, 0.03], [-0.05, -0.09, 1.96]]}, {"site": "O1", "mean": -1.59, "tensor": [[-1.49, -0.13, 0.03], [-0.12, -1.41, 0.04], [0.03, 0.15, -1.86]]}, {"site": "O2", "mean": -1.56, "tensor": [[-1.61, 0.09, -0.07], [0.13, -1.68, 0.05], [-0.18, 0.04, -1.4]]}, {"site": "O3", "mean": -1.73, "tensor": [[-1.82, -0.05, 0.14], [0.01, -1.58, -0.2], [0.08, -0.22, -1.79]]}, {"site": "H1", "mean": 0.52, "tensor": [[0.41, 0.15, 0.19], [0.18, 0.53, 0.33], [0.27, 0.39, 0.61]]}, {"site": "H2", "mean": 0.49, "tensor": [[0.94, 0.03, -0.18], [-0.04, 0.2, 0.09], [-0.1, 0.09, 0.34]]}, {"site": "H3", "mean": 0.4, "tensor": [[0.35, -0.02, -0.07], [0, 0.33, -0.01], [-0.04, -0.01, 0.53]]}], "infrared_active_frequencies_cm-1": [70, 77, 86, 112, 113, 121, 125, 134, 142, 153, 160, 194, 198, 226, 230, 248, 252, 282, 287, 310, 320, 328, 353, 442, 444, 449, 455, 538, 548, 705, 719, 875, 879, 912, 928, 987, 991, 1035, 1049, 3408, 3409, 3463, 3465, 3709, 3709], "permittivity_that_each_adds": [0.69, 0.04, 0.05, 0.01, 1.15, 0.06, 1.25, 0.24, 0.08, 0.56, 1.11, 0.43, 0.36, 0.33, 0.0, 0.19, 0.37, 0.08, 0.09, 0.02, 0.03, 0.04, 0.04, 0.06, 0.02, 0.14, 0.05, 0.13, 0.01, 0.06, 0.01, 0.03, 0.03, 0.0, 0.04, 0.0, 0.0, 0.02, 0.0, 0.01, 0.01, 0.02, 0.0, 0.0, 0.0], "other_optical_frequencies_cm-1": [73, 74, 87, 95, 106, 119, 146, 157, 170, 184, 201, 215, 217, 220, 256, 268, 270, 299, 315, 316, 328, 371, 453, 457, 585, 597, 729, 729, 855, 869, 911, 937, 979, 992, 1055, 1068, 3406, 3418, 3462, 3465, 3707, 3708], "highest_polar_longitudinal_frequency_cm-1": 3714}, "structure": {"cell": {"a": 6.011, "b": 6.504, "c": 10.038, "beta": 124.08}, "sites": [["Ba", "4e", 0.2858, 0.0693, 0.7485], ["Cu", "2a", 0, 0, 0], ["O", "4e", 0.1389, 0.0266, 0.2279], ["O", "4e", 0.1905, 0.7383, 0.0388], ["O", "4e", 0.451, 0.2492, 0.0602], ["H", "4e", 0.2703, 0.5811, 0.7921], ["H", "4e", 0.2789, 0.7372, 0.9814], ["H", "4e", 0.3455, 0.1488, 0.4782]], "relaxed_in": "r²SCAN", "starting_structure": "a measured one from the Crystallography Open Database"}, "ground_state": {"method": "r²SCAN", "program": "dft", "energy_above_hull_meV_per_atom": 0, "magnetic_order": "antiferromagnetic", "kind_of_order_is_decided_in_this_method": false}, "notes_on_the_results": {"notes": ["Of the 7.85 that the ions add to the mean permittivity, 1.25 comes from the vibration at 125 cm⁻¹ (kinetic energy 38% Ba, 35% Cu and 26% O), 1.15 from that at 113 cm⁻¹ (45% Cu, 30% Ba and 23% O) and 1.11 from that at 160 cm⁻¹ (69% O and 24% Cu). The lowest vibration that adds 0.1 or more is at 70 cm⁻¹ (45% Ba, 28% Cu and 25% O), and adds 0.69. The polar vibrations' mean frequency, weighted by what each adds and taken over inverse squares, is 131 cm⁻¹.", "The lowest optical vibration's kinetic energy is 45% Ba, 28% Cu and 25% O, and the highest one's 94% H.", "The structure's symmetry forbids piezoelectricity.", "For comparison, the crystal was relaxed again and calculated wholly in PBEsol, with a U of 7 eV on Cu. Its volume there is 3.7% smaller. Its gap on the k-mesh is then 2.16 eV. That gives a mean electronic permittivity of 3.51 and a static one of 11.8, with the lowest vibration at 68 cm⁻¹. That relaxation, and any run in PBEsol with phonons or Berry phases, count in this record's times, but not in its values.", "The remaining notes are on the crystal's structure and ground state.", "The magnetic order is undecided, since the lowest states are too close to rank with confidence.", "The gap depends on the order: in r²SCAN and on the same k-points, another state, with a net moment of 1.0 μB per formula unit, has a gap that is 0.12 eV narrower.", "Without a U, the gap in r²SCAN of a compound with moments on an open d shell can be several times too narrow."]}, "run_times": {"this_property": ["r²SCAN finite-difference Γ-point phonons with their ground state (30 atoms, 48 k-points, spin-polarised): 11 min on 16 vCPUs (AMD EPYC).", "r²SCAN single point with Berry-phase polarisation, 46 runs (30 atoms, 100 k-points, spin-polarised): 12 to 81 s each on 16 vCPUs, summing to 27 min.", "HSE06 single point (30 atoms, 18 k-points, spin-polarised): 25 s on 16 vCPUs (AMD EPYC).", "HSE06 DFPT permittivity and Born charges with their ground state (30 atoms, 18 k-points, further k-points of its own for the field's response, spin-polarised): 7.0 min on 32 vCPUs (Intel Xeon).", "PBEsol+U single point, 3 runs (30 atoms, spin-polarised): from 10 s (36 k-points) to 26 s (120 k-points) on 16 vCPUs (AMD EPYC), summing to 47 s.", "PBEsol+U search for the lowest filling of the orbitals (30 atoms, 8 k-points, spin-polarised, light settings): 15 s on 4 vCPUs (AMD EPYC).", "PBEsol+U relaxation (30 atoms, 36 k-points, spin-polarised, 7 steps): 27 s on 16 vCPUs (AMD EPYC).", "PBEsol+U single point with band energies, 2 runs (30 atoms, 120 k-points, spin-polarised): 27 s (bands at 45 k-points) and 48 s (bands at 131 k-points) on 16 vCPUs.", "PBEsol+U DFPT Γ-point phonons, permittivity and Born charges with their ground state (30 atoms, 54 k-points, further k-points of its own for the field's response, spin-polarised): 4.2 min on 16 vCPUs (Intel Xeon).", "Together these used 16 vCPU-hours."]}}